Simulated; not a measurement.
{"formula": "FeNiP", "space_group": "P-62m", "property": "core-level shift in X-ray photoemission", "of": {"line": "Fe 2p", "reference": "LaFePO, in space group 129"}, "method": {"name": "r²SCAN without spin–orbit coupling, with a core electron lifted to the Fermi level on one atom in a supercell of 72 atoms, and the valence electrons relaxed (ΔSCF). Our own script subtracts the reference crystal's result", "program": "VASP 6.6.1", "known_error": "Our only tests on magnets were ten lines of Fe, Co, Ni, NiO, Co₃Sn₂S₂, CuBi₂O₄ and VN (to which r²SCAN gives moments), of which divalent Cu's lay 1.5 eV below the measured one, and the others from 0.7 below to 0.4 above, while in ionic oxides without moments most lines were about 1 eV too high."}, "notes": ["A positive shift is a higher binding energy than the reference's. The initial-state part is from the level's depth in the ground state, and the screening part is positive where the hole is screened less well than in the reference. Satellites, vibrations and surfaces are left out.", "The level's depth is from the crystal's own cell, and the screening part from two runs of the supercell with the same settings, with the hole and without. There the hole's atom is a species of its own, and the others may have softer PAW files.", "The reference was calculated at its structure as relaxed in r²SCAN.", "The remaining notes are on the crystal's structure and ground state.", "A real form can lie above another if it is made at high pressure or temperature. DFT can also misrank two forms, as r²SCAN puts rutile above anatase, and hcp Co above bcc.", "r²SCAN puts the magnetic metals Cr, Fe and Co too low in energy beside many of their compounds, so one that has been made can seem unstable, most of all where that element is among its competing phases.", "r²SCAN can give a metal moments that are too large, or that the real one lacks, and can choose the wrong order."], "caution": "Some of these results are doubtful; see the notes after them.", "structure": {"cell": {"a": 5.809, "c": 3.464}, "sites": [["Fe", "3f", 0.4056, 0, 0], ["Ni", "3g", 0.7452, 0, 0.5], ["P", "1a", 0, 0, 0], ["P", "2d", "1/3", "2/3", 0.5]], "relaxed_in": "r²SCAN", "starting_structure": "a calculated one from the Materials Project"}, "values": {"binding_energy_from_the_fermi_level_eV": 707.14, "binding_energy_shift_eV": 0.34, "initial_state_part_eV": 0.72, "screening_part_eV": -0.38, "counted_from": "the Fermi level", "reference_counted_from": "the Fermi level"}, "ground_state": {"method": "r²SCAN", "program": "our DFT code", "energy_above_hull_meV_per_atom": 12, "magnetic_order": "antiferromagnetic"}, "notes_on_the_results": {"notes": ["The spins were started in the crystal's antiferromagnetic order. The reference, LaFePO, is calculated with no moments allowed, so any shift includes what the moments themselves do. The calculated moment on Fe, if it is real, would split the line into a multiplet. That is left out, since the level is averaged over both spins, so a spectrum's tallest peak may lie elsewhere. The hole changes its atom's valence moment from 2.5 to 0.9 μB. A real line then has satellites, and this is the energy of its best screened part.", "The remaining notes are on the crystal's structure and ground state.", "The crystal lies 12 meV per atom above another structure of this formula, one built by analogy with a form of FeCoP, in space group Pnma.", "In its magnetic order, a distortion strains the crystal by up to 0.4% and shifts atoms by up to 0.02 Å, which is averaged out in the structure that is given."]}, "run_times": {"this_property": ["VASP, r²SCAN ground state with its core levels, 2 runs: 13 min (8 atoms, 648 k-points) and 30 min (18 atoms, 448 k-points, spin-polarised) on 16 vCPUs (AMD EPYC).", "VASP, r²SCAN ΔSCF core-level binding energy from a ground state and a core-hole run, 2 runs: 51 min (64 atoms, 3×3×3 k-mesh) and 63 min (72 atoms, 32 k-points, spin-polarised) on 16 vCPUs.", "Together these used 42 vCPU-hours.", "Its runs, timed or not, include those on its reference."]}}